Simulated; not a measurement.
{"formula": "Sb2O5", "space_group": "C2/c", "property": "Seebeck coefficient against doping and temperature", "of": {"carriers": "electrons"}, "method": {"name": "Boltzmann equation at a constant relaxation time, on HSE06's bands with spin–orbit coupling, as our own script fitted them to its levels and r²SCAN's", "program": "The DFT code and BoltzTraP2 26.3.1"}, "notes": ["BoltzTraP2 interpolated the bands from 201 k-points that symmetry leaves distinct, and misses further points near the edges by about 2 meV.", "Each mass is that of one parabolic band with as many electrons and the same conductivity or Seebeck coefficient.", "The values without an axis are for grains of all orientations side by side. In so low a symmetry the axes are the conductivity's principal ones, which are found anew at each doping and temperature.", "While one sign of carrier conducts, the coefficient depends on how the relaxation time changes with energy, and not on its length. The second set of values has scattering in proportion to the density of states, which in doped crystals missed measurements by more, nearly always falling short, and sometimes had the wrong sign.", "The highest power factor is sought among the dopings of 10¹⁷ to 10²¹ per cm³ that give the coefficient the carriers' own sign, and leave the Fermi level within 0.5 eV of the gap.", "Doping only moves the Fermi level in the static crystal's bands, which is crude at 10²¹ per cm³. Phonon drag and polarons are left out, and whether the crystal can be so doped or so heated isn't calculated.", "The remaining notes are on the crystal's structure and ground state.", "The gap in r²SCAN is typically 20 to 30% too narrow, by our tests."], "caution": "Some of these results are doubtful; see the notes after them.", "structure": {"cell": {"a": 12.697, "b": 4.807, "c": 5.447, "beta": 103.74}, "sites": [["Sb", "8f", 0.1381, 0.241, 0.2805], ["O", "4e", 0, 0.4191, 0.25], ["O", "8f", 0.1029, 0.0848, 0.951], ["O", "8f", 0.2026, 0.4209, 0.6234]], "relaxed_in": "r²SCAN", "starting_structure": "a measured one from the Crystallography Open Database"}, "values": {"net_doping_per_cm3": [1e+18, 1e+19, 1e+20, 1e+21], "seebeck_coefficient_microvolt_per_K": {"300 K": [-324, -144, -39, null], "600 K": [-414, -223, -76, null], "900 K": [-468, -274, -109, null]}, "seebeck_coefficient_with_scattering_by_density_of_states_microvolt_per_K": {"300 K": [-275, -106, -21, null], "600 K": [-364, -176, -44, null], "900 K": [-416, -223, -68, null]}, "seebeck_coefficient_by_axis_microvolt_per_K": {"best conducting": {"300 K": [-324, -144, -39, null], "600 K": [-415, -224, -77, null], "900 K": [-469, -275, -110, null]}, "second": {"300 K": [-324, -144, -39, null], "600 K": [-414, -223, -76, null], "900 K": [-468, -274, -109, null]}, "third": {"300 K": [-324, -144, -38, null], "600 K": [-413, -222, -75, null], "900 K": [-467, -273, -107, null]}}, "conductivity_over_relaxation_time_1e18_per_ohm_m_s": {"300 K": [0.1, 1.0, 9.1, null], "600 K": [0.1, 0.98, 9.0, null], "900 K": [0.096, 0.95, 8.8, null]}, "conductivity_over_relaxation_time_by_axis_1e18_per_ohm_m_s": {"best conducting": {"300 K": [0.11, 1.1, 9.9, null], "600 K": [0.11, 1.1, 9.8, null], "900 K": [0.1, 1.0, 9.6, null]}, "second": {"300 K": [0.11, 1.0, 9.2, null], "600 K": [0.1, 1.0, 9.1, null], "900 K": [0.097, 0.96, 8.9, null]}, "third": {"300 K": [0.094, 0.92, 8.2, null], "600 K": [0.09, 0.89, 8.0, null], "900 K": [0.086, 0.86, 7.8, null]}}, "fermi_level_above_the_conduction_band_bottom_eV": {"300 K": [-0.03, 0.05, 0.27, null], "600 K": [-0.12, 0.02, 0.26, null], "900 K": [-0.23, -0.04, 0.25, null]}, "conductivity_mass_in_electron_masses": {"300 K": [0.27, 0.28, 0.31, null], "600 K": [0.28, 0.29, 0.31, null], "900 K": [0.29, 0.3, 0.32, null]}, "seebeck_mass_in_electron_masses": {"300 K": [0.27, 0.27, 0.28, null], "600 K": [0.27, 0.27, 0.28, null], "900 K": [0.27, 0.28, 0.29, null]}, "highest_power_factor_over_relaxation_time_1e10_W_per_m_K2_s": {"300 K": 2.1, "600 K": 5.9, "900 K": 11}, "doping_at_that_power_factor_per_cm3": {"300 K": 1e+19, "600 K": 3e+19, "900 K": 7e+19}, "seebeck_coefficient_at_that_power_factor_microvolt_per_K": {"300 K": -134, "600 K": -134, "900 K": -134}, "gap_of_these_bands_eV": 2.34}, "ground_state": {"method": "r²SCAN", "program": "dft", "energy_above_hull_meV_per_atom": 0, "magnetic_order": "none"}, "notes_on_the_results": {"notes": ["The bands are r²SCAN's, corrected by a fit to HSE06's own levels at 54 k-points. Near the edges the fit misses a point that is left out of it by about 8 meV, on average.", "The bands have a gap of 2.34 eV, against a gap of 1.37 eV in r²SCAN with spin–orbit coupling.", "Within 0.3 eV of their bottom, the conduction bands have minima at Γ (one valley). Near the valence band's top the fit misses one of HSE06's own levels by 26 meV.", "A null Seebeck coefficient at one doping is where the Fermi level would lie over 0.5 eV beyond the gap, which wasn't calculated."], "on_the_method": {"known_error": "In our only tests with gaps over 1 eV in r²SCAN, on three oxides and TiCoSb, whose gaps reach 2.2 eV, it fell short of all 14 measured coefficients, typically by a third."}}, "run_times": {"this_property": ["r²SCAN+SOC single point with band energies, 5 runs (14 atoms, 60 k-points): from 10 s (bands at 12 k-points) to 25 s (bands at 106 k-points) on 16 vCPUs (AMD EPYC), summing to 81 s.", "Gaussian-process model of a hybrid's correction to the bands, 4 runs: 2 s each on 4 vCPUs (AMD EPYC), summing to 8 s.", "HSE06+SOC single point with band energies, 3 runs (14 atoms, 30 k-points, light settings): from 95 s to 3.0 min (both of those: bands at 12 k-points) on 16 vCPUs (AMD EPYC), summing to 6.2 min.", "BoltzTraP2, band interpolation and Boltzmann transport (14 atoms, 11 bands, 201 irreducible k-points): 7 s on 4 vCPUs (AMD EPYC).", "BoltzTraP2, band interpolation and search for valleys (14 atoms, 11 bands, 201 irreducible k-points): 3 s on 4 vCPUs (AMD EPYC).", "Together these used 2.0 vCPU-hours."]}}